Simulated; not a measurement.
{"formula": "YbFe2", "space_group": "P6_3/mmc", "property": "Bader charges", "method": {"name": "r²SCAN, with Bader's analysis of the density", "program": "our DFT code", "known_error": "In our tests on over 100 crystals, our DFT code's and VASP's mean charges of an element differed by 0.01 e in the median, and by about 0.3 e at most, in perchlorates, where our DFT code's match a calculation with all the electrons."}, "notes": ["Sites are numbered by element in the order of the structure's list, and are given only where an element's atoms differ by 0.05 e or more.", "A Bader charge is not an oxidation state: in a salt it's usually smaller, and in an alloy it also counts how the atoms share the space.", "Our own script averages the atoms' charges, and gives any maximum of the density on a bond between two like atoms of a non-metal or metalloid to those atoms.", "Electrons between the atoms, as in an electride, count as an atom's unless the density has a maximum there.", "The values leave out spin–orbit coupling.", "The remaining notes are on the crystal's structure and ground state.", "r²SCAN binds trivalent Yb too weakly, by about 0.6 eV for each Yb atom beyond its usual error, and divalent YbCl₂ by 0.4, in our tests against measurement. It also puts Yb's filled 4f levels too high, which narrows the gap of a compound of divalent Yb or closes it. r²SCAN puts the magnetic metals Cr, Fe and Co too low in energy beside many of their compounds, so one that has been made can seem unstable, most of all where that element is among its competing phases.", "r²SCAN can give a metal moments that are too large, or that the real one lacks, and can choose the wrong order."], "caution": "The crystal's structure or ground state is in some doubt; see the notes after the results.", "values": {"mean_charges_e": {"Yb": 1.17, "Fe": -0.59}, "charges_of_unlike_sites_e": {"Fe1": -0.52, "Fe2": -0.61}, "mean_basin_volumes_Å3": {"Yb": 16.0, "Fe": 17.3}}, "structure": {"cell": {"a": 5.239, "c": 8.504}, "sites": [["Yb", "4f", "1/3", "2/3", 0.0613], ["Fe", "2a", 0, 0, 0], ["Fe", "6h", 0.8462, 0.6924, 0.25]], "relaxed_in": "r²SCAN", "starting_structure": "a calculated one from the Materials Project"}, "ground_state": {"method": "r²SCAN", "program": "our DFT code", "energy_above_hull_meV_per_atom": 126, "magnetic_order": "antiferromagnetic"}, "notes_on_the_results": {"notes": ["The remaining notes are on the crystal's structure and ground state.", "In its magnetic order, a distortion shifts atoms by up to 0.02 Å, which is averaged out in the structure that is given.", "Spin–orbit coupling takes the ground state's density of states at the Fermi level from 1.09 to 1.71 per eV per atom. So large a change may come from a sharp peak, and is then unreliable."]}, "run_times": {"this_property": ["Our DFT code, r²SCAN single point with Bader charges (24 atoms, 224 k-points, spin-polarised): 2.2 min on 16 vCPUs (AMD EPYC)."]}}